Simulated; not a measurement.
{"reaction": "[Pt(C₅H₇O₂)(H₂O)₂]⁺ ⇌ [Pt(C₅H₇O₂)(OH)(H₂O)] + H⁺", "what": "Loss of a proton from Pt(II) with 1 × acetylacetonate, at a net charge of +1", "ligand": {"name": "acetylacetonate", "as_a_neutral_molecule": "C₅H₈O₂", "SMILES_without_its_movable_protons,_and_with_its_donors_numbered": "CC(=[O:1])[CH-:3]C(C)=[O:2]"}, "about": "An equilibrium in water at 25 °C and infinite dilution, of the sort that decides what wet etches, cleans and polishes dissolve and keep in solution. A complex here has one central atom, and is given in its lowest form found, with whatever number of bound waters that has. Ions and ligands are crossed to fill series, so many of these species would really precipitate, polymerise or react further, or form too slowly to be seen, and none of that is considered.", "series": ["Loss of a proton from M(II) with 1 × acetylacetonate, at a net charge of +1", "Loss of a proton from Pt(II) with 1 × L, at a net charge of +1", "Loss of a proton from Pt(II) with n × acetylacetonate, at a net charge of +2 − n", "Loss of a proton from Pt(II) with 1 × acetylacetonate, at a net charge of q"], "method": {"solvent": "There are two models of the water, both inside a continuum. The fuller one gives each solute 12 explicit outer waters, beyond any that are bound to its centre. The other has no outer waters. The continuum has no hydrogen bonds, and hydrates small or highly charged ions too weakly, so without outer waters a reaction that neutralises charge is often too favourable by many powers of ten.", "structures": "The learned potential OrbMol-v2, with a cheap continuum and corrections from DFT, searched the number of bound waters, the donors, the protons' places, the shape and the conformation. The lowest forms were then relaxed in B3LYP-D4 by PySCF, in C-PCM water with SMD's radii, with def2-SVP on H to F, def2-TZVP on heavier atoms (less the main groups' f functions), and diffuse functions on N, chalcogens and halogens. They were ranked by their free energy in ωB97M-V, the main method, less 8 kJ/mol for each bound water, which is our estimate of its gain from outer waters. The lowest was given outer waters, as were any close second and any likely form with one or two more bound waters, which may last only among outer ones. The lowest of those was then taken, by that method and the potential's vibrations, or by DFT's own where those were in doubt. It's used in every method. The model with no outer waters uses the form from which that cluster was begun, which needn't be its own lowest. Except under its clusters, a species is described below as it is with no outer waters.", "outer_waters": "The learned potential searched about 250 arrangements of the outer waters on that form, and B3LYP-D4 relaxed the whole of the likeliest cluster in which the solute keeps its protons and ligands. Its vibrations are from one-sided differences of DFT's forces, less the potential's estimate of their anharmonic error. A solute X has the chemical potential of X(H₂O)₁₂, less that of (H₂O)₁₂ at a twelfth of the liquid's concentration. One minimum so stands for the liquid's many arrangements. Bound waters may come off as it relaxes, which leaves more than 12 outer ones, and those further ones are subtracted at water's own chemical potential. The solute's conformation isn't searched again among the waters, so it may keep an inner hydrogen bond that they would really open. A free ligand, or an ion with only water's ligands, usually has the mean of two or three independent searches. Any CCSD(T) value with outer waters is ωB97M-V's, plus what CCSD(T) changes in the reaction without them, in which each proton is for this counted as H₃O⁺ less H₂O. There is none if a species has another form among the waters.", "free_energies": "All methods share the terms for nuclear motion: a rigid rotor with B3LYP-D4's unscaled harmonic vibrations, from differences of its forces, with Grimme's free-rotor entropy for modes under about 100 cm⁻¹. Small imaginary wavenumbers, which waters' nearly free turns often give, count as real. The terms include the spin's multiplicity and the symmetry number, which for a complex and its clusters is that of its donors on the nearest ideal polyhedron, halved if it's chiral and its ligand isn't. A linear complex has the whole molecule's, if that is larger. Other forms, conformers and orbital degeneracy aren't counted. Solutes are at 1 mol/L, and water is the pure liquid.", "energies": "Final energies are single points by PySCF, in the def2-TZVPD basis with density fitting, in SMD's continuum of water at 25 °C, with SMD18's radii for Br and I and at least 2 Å for each metal. Elements past Kr have def2's scalar-relativistic core potentials, and there is no other relativity, no spin–orbit coupling and no counterpoise correction. The second continuum is C-PCM, with 1.2 times the van der Waals radii (1.32 Å for H, and at least 2.4 Å for metals) and no surface tensions. The values in a vacuum are on the same structures. There most ions with two or more negative charges don't bind their last electrons, which only the basis holds in. CCSD(T) is a composite estimate of its basis limit in a vacuum, with ωB97M-V's solvation energy added: Hartree–Fock in quadruple zeta, MP2's correlation extrapolated from triple and quadruple zeta (both by PySCF), and Psi4's DLPNO-CCSD(T) less its local MP2 in triple zeta, with its normal cut-offs, but for a tight one on pairs and looser ones on triples. The bases are jun-cc-pV(n+d)Z for H, B to F and Al to Cl, cc-pwCVnZ for the d block, and aug-cc-pwCVnZ less its highest diffuse shell for the heavier p block, with core potentials from Cu on. The d block's outer cores and the heavier p block's d shells are correlated, and other cores are frozen. On 14 small reactions of ours, the local approximation was 0.014 eV (0.6% of their mean size) from canonical CCSD(T) on average, and at most 0.04 eV (3%), and bound every complex a little too weakly.", "water": "With outer waters, a water molecule's chemical potential is the step from (H₂O)₁₂ to (H₂O)₁₃, by the means of about 16 searches of each. Without them, it's that of one molecule in the continuum, at 55.34 mol/L.", "protons": "With outer waters, the proton's chemical potential is calculated, as the step from (H₂O)₁₂ to H⁺(H₂O)₁₂. Without them it isn't calculated: its hydration free energy is −1112.5 kJ/mol, which Tissandier and colleagues derived from measurements (as given by Kelly, Cramer and Truhlar, J. Phys. Chem. B 111, 408).", "properties": "Charges, spins and Wiberg's bond orders are of ωB97M-V's orbitals in SMD, in intrinsic atomic orbitals that are built on the free atoms' Hartree–Fock orbitals. The frontier levels are that calculation's too, where the lowest empty one is often a diffuse state, and the dipole is about the centre of mass.", "tests": "Of 464 species that were searched again with twice the starts, 13 came out over 14 kJ/mol lower with outer waters, which is 2.5 powers of ten in a constant, and 13 as much higher. The largest fall was 25 kJ/mol. Of 925 searches of outer waters on ions that had several, 1 ended over 25 kJ/mol above their middle one, or the lower of two. Such a stray is left out, but wouldn't be noticed in a complex with a ligand, which nearly always has only one. In 189 reactions with no outer waters, ωB97M-V/def2-QZVPPD was 2.9 kJ/mol from the main method on average (4.2% of their free energies' mean size). In 189 reactions with no outer waters, ωB97M-V by Psi4 was 0.9 kJ/mol from the main method on average (1.3% of their free energies' mean size).", "runs": "The runs below include those on rival forms, whose warnings needn't apply to the forms that are used."}, "doubts": ["Some of these results are doubtful; see the notes after them."], "results": [{"model": "with 12 outer waters", "equation": "[Pt(C₅H₇O₂)(H₂O)₂]⁺ ⇌ [Pt(C₅H₇O₂)(OH)(H₂O)] + H⁺", "known_error": "Against 183 pKa values of complexes and oxoacids that were measured, or follow from measured constants, ωB97M-V's values with 12 outer waters were 1.6 powers of ten off on average (26% of their mean size), with a mean error of −0.3. The other methods' average misses were: PBE0-D3(BJ) 2.2, r²SCAN-D4 2.6, CCSD(T) 2.1 (on 81). Between like-charged cases that differ only in the ion or the ligand, the 1548 changes were off by 55% of their measured mean size, and 90% of the 1221 of a power of ten or more had the right sign. Within one oxidation state, the 563 changes were off by 80% of their measured mean size, and 85% of the 362 of a power of ten or more had the right sign. The check of ωB97M-V, whose marks were 2 powers of ten, 50% and 85%, was missed. For the 50 with this case's charges, the mean error was −0.1, with a standard deviation of 2.5. Too few have this ion or this ligand to give an error for those.", "scatter": "Independent searches of one solute's outer waters scatter by about 6 kJ/mol, which here is a standard deviation of about 1.4 in the value.", "pKa": {"ωB97M-V": 4.2, "PBE0-D3(BJ)": 3.1, "r²SCAN-D4": 1.5, "CCSD(T)": 3.8}, "agreement": "The 4 methods agree in sign, and span 2.7, or 64% of ωB97M-V's value. They share the structures and the model of the water, whose errors aren't in that spread."}, {"model": "with no outer waters", "equation": "[Pt(C₅H₇O₂)(H₂O)₂]⁺ ⇌ [Pt(C₅H₇O₂)(OH)(H₂O)] + H⁺", "known_error": "Against 184 pKa values of complexes and oxoacids that were measured, or follow from measured constants, ωB97M-V's values with no outer waters were 3.7 powers of ten off on average (61% of their mean size), with a mean error of −1.6. The other methods' average misses were: PBE0-D3(BJ) 3.7, r²SCAN-D4 3.6, LC-ωPBE-D3(BJ) 3.8, CCSD(T) 4.3 (on 98). Between like-charged cases that differ only in the ion or the ligand, the 1583 changes were off by 91% of their measured mean size, and 87% of the 1256 of a power of ten or more had the right sign. Within one oxidation state, the 564 changes were off by 118% of their measured mean size, and 85% of the 363 of a power of ten or more had the right sign. The check of ωB97M-V, whose marks were 2 powers of ten, 50% and 85%, was missed. For the 50 with this case's charges, the mean error was −2.6, with a standard deviation of 3.1. Too few have this ion or this ligand to give an error for those.", "pKa": {"ωB97M-V": 2.7, "PBE0-D3(BJ)": 4.9, "r²SCAN-D4": 3.2, "LC-ωPBE-D3(BJ)": 5.3, "CCSD(T)": 3.9}, "agreement": "The 5 methods agree in sign, and span 2.6, or 96% of ωB97M-V's value. They share the structures and the model of the water, whose errors aren't in that spread.", "in_another_continuum": {"ωB97M-V in C-PCM": 1.4}}], "free_energy's_parts_kJ_per_mol": {"ωB97M-V energy in a vacuum": 1013.0, "ωB97M-V SMD solvation": 167.8, "the protons' cited hydration": -1112.5, "B3LYP-D4 nuclear motion, with spin and symmetry": -53.1, "total with no outer waters": 15.2, "ωB97M-V change to the model with outer waters": 8.6, "total with 12 outer waters": 23.8}, "species": [{"species": "[Pt(C₅H₇O₂)(H₂O)₂]⁺", "spin": "singlet", "spins_tried": ["singlet"], "coordination_number": 4, "shape": "square planar", "opposite_each_other": ["H₂O and carbonyl O of C₅H₇O₂", "H₂O and carbonyl O of C₅H₇O₂"], "bonds_to_the_centre": [{"donor": "carbonyl O of C₅H₇O₂", "B3LYP-D4_lengths_Å": [1.973, 1.973], "ωB97M-V_bond_orders": [0.47, 0.47]}, {"donor": "H₂O", "B3LYP-D4_lengths_Å": [2.081, 2.082], "ωB97M-V_bond_orders": [0.31, 0.31]}], "ωB97M-V_charges_e": {"Pt": 0.92, "C₅H₇O₂": -0.34, "H₂O, on average": 0.21}, "most_positive_proton": {"on": "O", "ωB97M-V_charge_e": 0.453, "B3LYP-D4_bond_length_Å": 0.975}, "ωB97M-V_levels_eV": {"highest filled": -9.144, "lowest empty": 0.339}, "ωB97M-V_dipole_D": 3.13, "ωB97M-V_SMD_solvation_energy_kJ_per_mol": -254.8, "CCSD_T1_diagnostic": 0.0177, "B3LYP-D4_zero_point_energy_kJ_per_mol": 430.9, "symmetry_number": 2, "searched": {"relaxations by the learned potential": 440, "constitutions ranked by DFT": 26, "forms that DFT began to relax": 5}, "B3LYP-D4_harmonic_wavenumbers_cm⁻¹": "22i 69 72 91 95 124 157 172 178 208 240 253 279 318 435 440 454 493 563 635 647 680 684 726 802 805 822 960 981 1028 1038 1039 1052 1224 1307 1358 1363 1384 1420 1420 1429 1445 1556 1568 1596 1597 3039 3040 3115 3116 3168 3169 3230 3699 3704 3766 3770", "B3LYP-D4_atoms_Å": "Pt 0.000 0.000 0.000; C -2.442 1.626 3.069; C -1.938 0.653 2.045; O -0.892 1.057 1.407; C -2.588 -0.574 1.848; C -2.233 -1.580 0.938; C -3.034 -2.846 0.852; O -1.235 -1.534 0.120; H -2.652 2.592 2.583; H -1.654 1.803 3.820; H -3.346 1.260 3.568; H -3.461 -0.767 2.469; H -3.875 -2.843 1.554; H -3.412 -2.969 -0.176; H -2.379 -3.706 1.065; O 1.042 -1.025 -1.482; O 1.339 1.576 -0.233; H 0.765 -0.755 -2.377; H 0.899 -1.989 -1.443; H 2.253 1.325 -0.006; H 1.125 2.337 0.338", "its_clusters_with_outer_waters": [{"hydrogen_bonds_given_to_the_outer_waters": 4, "hydrogen_bonds_taken_from_them": 3, "ωB97M-V_charge_on_them_e": 0.25, "B3LYP-D4_bonds_to_the_centre_Å": {"carbonyl O of C₅H₇O₂": [1.993, 1.994], "H₂O": [2.048, 2.06]}, "ωB97M-V_chemical_potential_less_that_with_no_outer_waters_kJ_per_mol": -15.5}], "the_first_cluster's_B3LYP-D4_atoms_Å": "Pt 0.000 0.000 0.000; C -1.896 1.334 3.593; C -1.590 0.468 2.407; O -0.660 0.927 1.637; C -2.305 -0.720 2.199; C -2.173 -1.606 1.122; C -3.046 -2.821 1.022; O -1.331 -1.477 0.152; H -2.359 2.272 3.243; H -0.962 1.603 4.108; H -2.581 0.837 4.291; H -3.057 -0.971 2.945; H -3.750 -2.887 1.859; H -3.604 -2.791 0.072; H -2.413 -3.723 1.000; O 0.784 -0.871 -1.695; O 1.394 1.478 -0.263; H 0.739 -0.237 -2.486; H 0.279 -1.686 -1.958; H 2.289 1.151 -0.599; H 1.590 2.109 0.489; O 3.752 0.827 -1.174; H 4.082 -0.063 -0.980; H 3.702 0.898 -2.163; O 0.710 0.781 -3.707; H 0.048 0.505 -4.394; H 0.417 1.650 -3.340; O -1.134 -0.050 -5.499; H -1.612 -0.809 -5.077; H -0.760 -0.406 -6.319; O 4.140 3.597 -0.526; H 4.248 2.629 -0.614; H 3.714 3.844 -1.385; O -0.607 3.777 1.302; H -0.709 2.812 1.418; H 0.367 3.887 1.277; O 2.926 3.994 -2.984; H 1.978 3.833 -2.770; H 3.205 3.146 -3.388; O -2.447 -2.105 -4.264; H -3.305 -1.821 -3.913; H -1.939 -2.419 -3.480; O 0.388 3.097 -2.318; H -0.402 3.596 -1.993; H 0.699 2.589 -1.539; O 2.173 3.444 1.317; H 2.565 3.275 2.187; H 2.935 3.611 0.695; O -0.900 -2.922 -2.124; H -1.255 -2.661 -1.245; H -0.641 -3.854 -2.047; O 3.370 1.310 -3.808; H 2.426 1.044 -3.937; H 3.870 0.919 -4.539; O -1.664 4.459 -1.120; H -2.534 4.037 -1.192; H -1.336 4.222 -0.213"}, {"species": "[Pt(C₅H₇O₂)(OH)(H₂O)]", "spin": "singlet", "spins_tried": ["singlet"], "coordination_number": 4, "shape": "square planar", "opposite_each_other": ["H₂O and carbonyl O of C₅H₇O₂", "OH and carbonyl O of C₅H₇O₂"], "bonds_to_the_centre": [{"donor": "carbonyl O of C₅H₇O₂", "B3LYP-D4_lengths_Å": [1.98, 2.021], "ωB97M-V_bond_orders": [0.45, 0.36]}, {"donor": "OH", "B3LYP-D4_lengths_Å": [2.005], "ωB97M-V_bond_orders": [0.49]}, {"donor": "H₂O", "B3LYP-D4_lengths_Å": [2.087], "ωB97M-V_bond_orders": [0.3]}], "ωB97M-V_charges_e": {"Pt": 0.88, "C₅H₇O₂": -0.44, "H₂O": 0.2, "OH": -0.64}, "most_positive_proton": {"on": "O", "ωB97M-V_charge_e": 0.449, "B3LYP-D4_bond_length_Å": 0.974}, "ωB97M-V_levels_eV": {"highest filled": -8.511, "lowest empty": 0.561}, "ωB97M-V_dipole_D": 6.33, "ωB97M-V_SMD_solvation_energy_kJ_per_mol": -87.0, "CCSD_T1_diagnostic": 0.0184, "B3LYP-D4_zero_point_energy_kJ_per_mol": 396.5, "symmetry_number": 1, "searched": {"relaxations by the learned potential": 220, "constitutions ranked by DFT": 12, "forms that DFT began to relax": 7}, "B3LYP-D4_harmonic_wavenumbers_cm⁻¹": "112i 70 74 89 99 129 148 175 180 210 245 246 275 310 425 447 479 542 564 602 663 680 716 775 819 925 956 978 1026 1038 1038 1049 1228 1301 1359 1364 1391 1422 1423 1430 1451 1552 1577 1592 3037 3038 3112 3113 3163 3165 3224 3707 3776 3784", "B3LYP-D4_atoms_Å": "Pt 0.000 0.000 0.000; C -1.090 -3.549 2.078; C -0.282 -2.617 1.221; O -0.819 -1.452 1.069; C 0.934 -3.042 0.670; C 1.808 -2.301 -0.150; C 3.075 -2.929 -0.656; O 1.620 -1.088 -0.525; H -2.088 -3.684 1.631; H -0.605 -4.527 2.188; H -1.235 -3.098 3.073; H 1.237 -4.062 0.901; H 3.067 -2.929 -1.758; H 3.938 -2.322 -0.336; H 3.197 -3.957 -0.294; O 0.815 1.598 -1.066; O -1.554 1.188 0.441; H 1.081 1.354 -1.970; H 0.181 2.331 -1.166; H -2.160 0.691 1.011", "its_clusters_with_outer_waters": [{"hydrogen_bonds_given_to_the_outer_waters": 3, "hydrogen_bonds_taken_from_them": 5, "ωB97M-V_charge_on_them_e": -0.12, "B3LYP-D4_bonds_to_the_centre_Å": {"carbonyl O of C₅H₇O₂": [1.994, 2.019], "OH": [2.011], "H₂O": [2.07]}, "ωB97M-V_chemical_potential_less_that_with_no_outer_waters_kJ_per_mol": -14.0}], "the_first_cluster's_B3LYP-D4_atoms_Å": "Pt 0.000 0.000 0.000; C -1.979 -3.756 0.496; C -0.975 -2.755 0.004; O -1.155 -1.559 0.458; C 0.045 -3.150 -0.872; C 1.053 -2.345 -1.427; C 2.068 -2.939 -2.359; O 1.201 -1.085 -1.207; H -2.992 -3.424 0.219; H -1.796 -4.755 0.082; H -1.941 -3.800 1.596; H 0.055 -4.201 -1.157; H 2.028 -2.411 -3.326; H 3.077 -2.784 -1.945; H 1.900 -4.011 -2.520; O 1.123 1.693 -0.394; O -1.157 1.156 1.170; H 1.844 1.506 -1.060; H 0.552 2.446 -0.776; H -1.748 0.596 1.699; O -3.368 -0.836 2.160; H -2.728 -1.168 1.501; H -3.881 -0.114 1.723; O -4.771 1.416 1.284; H -4.612 1.934 2.109; H -4.180 1.849 0.634; O -4.050 2.845 3.570; H -3.537 2.091 3.955; H -3.384 3.438 3.170; O 2.916 0.826 -2.165; H 3.824 0.767 -1.829; H 2.513 -0.050 -1.979; O -0.165 1.100 5.131; H -0.030 1.714 4.362; H 0.444 0.363 4.977; O -2.827 0.567 4.521; H -2.878 0.011 3.712; H -1.869 0.674 4.723; O 0.124 5.583 0.681; H -0.681 5.391 1.214; H 0.146 6.544 0.554; O -0.110 2.732 2.981; H 0.731 3.085 2.611; H -0.438 2.089 2.282; O -2.051 4.443 2.071; H -1.355 3.849 2.451; H -2.352 3.983 1.269; O -2.728 2.562 -0.379; H -2.134 1.963 0.174; H -2.939 2.056 -1.179; O -0.324 3.666 -1.278; H -1.236 3.387 -1.032; H -0.129 4.419 -0.674; O 2.053 3.702 1.514; H 1.896 2.985 0.870; H 1.495 4.442 1.191"}], "notes_on_the_results": {"doubts": ["[Pt(C₅H₇O₂)(OH)(H₂O)]: It has an imaginary wavenumber of 112i cm⁻¹, which was counted as real, so it may not be a minimum."]}, "run_times": ["a search by a learned potential (OrbMol-v2, with a cheap continuum), with single points and forces by B3LYP-D4 in C-PCM water in PySCF, 3 runs (24 to 26 atoms): 258 to 325 s each on 16 vCPUs (AMD EPYC, Intel Xeon).", "relaxation of the likeliest forms by B3LYP-D4 in C-PCM water, in PySCF, 3 runs (20 to 23 atoms): 253 to 963 s each on 8 vCPUs (AMD EPYC, Intel Xeon).", "a search by a learned potential (OrbMol-v2, with a cheap continuum), with single points by B3LYP-D4 in C-PCM water in PySCF (3 atoms): 18 s on 8 vCPUs (AMD EPYC).", "relaxation of the likeliest forms by B3LYP-D4 in C-PCM water, in PySCF (3 atoms): 17 s on 4 vCPUs (AMD EPYC).", "vibrations by B3LYP-D4 in C-PCM water, in PySCF (3 atoms): 5 s on 4 vCPUs (AMD EPYC).", "def2-TZVPD single points in PySCF, in four functionals in SMD water, and in ωB97M-V also in C-PCM and a vacuum, 5 runs (3 to 21 atoms): 11 to 819 s each on 4 vCPUs (AMD EPYC).", "vibrations by B3LYP-D4 in C-PCM water, in PySCF, 2 runs (20 to 21 atoms): 386 to 515 s each on 16 vCPUs (AMD EPYC).", "a search of outer waters by a learned potential (OrbMol-v2, with a cheap continuum), 2 runs (56 to 57 atoms): 1,066 to 1,440 s each on 32 vCPUs (AMD EPYC).", "relaxation with outer waters by B3LYP-D4 in C-PCM water, in PySCF, 2 runs (56 to 57 atoms): 667 to 2,082 s each on 16 vCPUs (AMD EPYC).", "vibrations with outer waters by B3LYP-D4 in C-PCM water, in PySCF, 4 runs (56 to 57 atoms): 2,276 to 4,621 s each on 32 vCPUs (AMD EPYC).", "def2-TZVPD single points in PySCF, in three functionals in SMD water, 2 runs (56 to 57 atoms): 784 to 1,152 s each on 32 vCPUs (AMD EPYC)."]}